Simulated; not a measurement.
{"material": "amorphous Sc₂Sn₂O₇ on Si", "family": "amorphous insulators on silicon, germanium and other cubic channels", "design": {"channel": "Si", "host": "Sc", "guest": "Sn", "share": 0.5, "nitrogen": 0}, "what": "one cell of amorphous Sc₂Sn₂O₇", "formula": "Sc20Sn20O70", "method": "Quenched from the melt with the learned potential PET-MAD, which also gave the vibrations, and relaxed with its cell in r²SCAN (our DFT code). The gap with vibrations is from one snapshot, so its difference from the gap at rest is noisy. A gap is at Γ. It passes over one filled level for every 20 anions, and up to as many empty ones that are spread over fewer than ten atoms. The optical permittivity is from r²SCAN in VASP.", "check_against_measurements": {"summary": "This method failed its check, against internal photoemission from one group on 12 channels and photoemission from seven groups on silicon. Between channels, a change in the insulator's conduction edge over the channel's valence edge was 0.68 eV off (root mean square), where 0.5 was allowed and predicting no change gives 0.70. A change of insulator was 0.69 eV off for electrons, against 0.64, and 0.87 for holes, against 0.92. Without silica, both were about twice as far off as predicting no change. Against internal photoemission, the conduction edges of insulators other than silica lay 0.5 eV too low on silicon, on average, and 0.5 eV too high on germanium. Barriers for holes were 0.7 eV too high on average, and Al₂O₃'s and HfO₂'s on silicon 0.9 to 2.3 eV too high. Nine of the alloy channels weren't compared, SiGe among them. The channel's gap, which the barrier for electrons subtracts, is unchecked, as are the density, the permittivity and the bonds.", "properties": {}}, "caveats": ["By our own rule, a cell is partly crystallised if its cations' strongest Bragg peak is over half a perfect crystal's. Glassy ones have 0.15 to 0.4 of it, and some lie between.", "The hybrid's gaps of these glasses can miss those of real films by about 2 eV either way. Silica's is 9.9 eV against a measured 8.9 (Afanas'ev and Stesmans, 2000)."], "quench_ps": 14.4, "partly_crystallised": false, "density_g_cm3": 4.675, "optical_permittivity_zz": 3.756, "gap_ev": {"r2scan": 2.567, "hse06": 3.573, "dielectric_dependent_pbe0": 4.465, "dielectric_dependent_pbe0_with_vibrations": 4.259}, "cations": {"Sc": {"anions_around": 6.05, "median_bond_angstrom": 2.11}, "Sn": {"anions_around": 5.2, "median_bond_angstrom": 2.033}}, "largest_force_left_ev_angstrom": 0.039, "structure_from_learned_potential": {"lattice_angstrom": [[11.555, 0.0, 0.0], [0.0, 11.555, 0.0], [0.0, 0.0, 11.555]], "sites_fractional": [["O", 0.243, 0.616, 0.3382], ["Sn", 0.0293, 0.1194, 0.2667], ["O", 0.1372, 0.3986, 0.3523], ["O", 0.6109, 0.4967, 0.9871], ["O", 0.2862, 0.2692, 0.5203], ["Sn", 0.0317, 0.3827, 0.78], ["Sn", 0.9855, 0.3609, 0.1015], ["Sn", 0.7646, 0.7891, 0.9496], ["Sn", 0.4751, 0.38, 0.7482], ["O", 0.4831, 0.298, 0.1264], ["Sc", 0.0045, 0.3707, 0.4528], ["O", 0.5181, 0.2772, 0.6211], ["O", 0.5085, 0.5218, 0.1891], ["O", 0.3703, 0.2951, 0.3203], ["O", 0.7045, 0.3973, 0.2461], ["O", 0.6495, 0.4058, 0.7547], ["Sc", 0.256, 0.302, 0.9104], ["O", 0.3122, 0.6155, 0.1035], ["O", 0.1024, 0.5402, 0.7818], ["O", 0.981, 0.9951, 0.4031], ["Sc", 0.1788, 0.5321, 0.0083], ["Sc", 0.2963, 0.225, 0.169], ["Sc", 0.6746, 0.7843, 0.2194], ["O", 0.2793, 0.3809, 0.0703], ["O", 0.8278, 0.916, 0.568], ["O", 0.975, 0.8085, 0.7377], ["O", 0.5271, 0.7438, 0.1331], ["Sc", 0.4313, 0.4681, 0.0372], ["O", 0.8347, 0.4566, 0.0373], ["O", 0.4309, 0.7084, 0.4332], ["Sn", 0.2835, 0.4324, 0.4227], ["Sc", 0.8815, 0.0779, 0.5567], ["O", 0.8939, 0.0926, 0.9411], ["O", 0.2378, 0.543, 0.5521], ["O", 0.7675, 0.8905, 0.8126], ["Sn", 0.7494, 0.4823, 0.8792], ["O", 0.3023, 0.901, 0.4604], ["Sc", 0.7779, 0.2535, 0.3182], ["O", 0.0625, 0.3363, 0.6149], ["O", 0.8796, 0.2395, 0.1629], ["Sc", 0.956, 0.837, 0.1525], ["O", 0.4455, 0.5419, 0.685], ["O", 0.1104, 0.7699, 0.171], ["O", 0.7639, 0.6877, 0.0928], ["Sn", 0.7945, 0.5565, 0.427], ["Sc", 0.254, 0.7154, 0.4858], ["Sc", 0.7993, 0.0873, 0.0806], ["Sc", 0.4131, 0.6622, 0.2535], ["O", 0.757, 0.1196, 0.4376], ["O", 0.6954, 0.1916, 0.9591], ["O", 0.7715, 0.6477, 0.8362], ["Sn", 0.651, 0.0211, 0.3511], ["O", 0.9287, 0.7324, 0.2862], ["Sc", 0.8113, 0.1844, 0.8147], ["Sn", 0.6969, 0.531, 0.1396], ["O", 0.1944, 0.0571, 0.316], ["O", 0.6175, 0.7365, 0.6185], ["O", 0.1091, 0.0791, 0.5835], ["O", 0.8428, 0.6863, 0.5265], ["O", 0.9271, 0.8379, 0.9837], ["O", 0.9536, 0.2228, 0.3817], ["O", 0.3387, 0.8305, 0.2168], ["O", 0.4508, 0.4776, 0.4278], ["Sn", 0.1271, 0.7742, 0.793], ["Sc", 0.902, 0.8269, 0.4336], ["O", 0.1203, 0.2347, 0.8088], ["O", 0.1501, 0.9402, 0.8515], ["O", 0.4884, 0.061, 0.4242], ["O", 0.2777, 0.1568, 0.9982], ["O", 0.604, 0.283, 0.4147], ["Sn", 0.2687, 0.5447, 0.7234], ["O", 0.5433, 0.9105, 0.2703], ["Sc", 0.9469, 0.9594, 0.8388], ["Sn", 0.5248, 0.6171, 0.5437], ["O", 0.7596, 0.8856, 0.3334], ["O", 0.4835, 0.0401, 0.9476], ["Sn", 0.3743, 0.9711, 0.3176], ["O", 0.0944, 0.7952, 0.4713], ["O", 0.6836, 0.1279, 0.216], ["O", 0.3489, 0.876, 0.9788], ["O", 0.0577, 0.514, 0.1408], ["Sn", 0.3048, 0.0235, 0.8907], ["O", 0.32, 0.5102, 0.8922], ["O", 0.4509, 0.3155, 0.9055], ["Sc", 0.0686, 0.6169, 0.2814], ["O", 0.7634, 0.2046, 0.6474], ["Sn", 0.2488, 0.7767, 0.0757], ["O", 0.693, 0.6236, 0.3017], ["O", 0.2534, 0.72, 0.6903], ["O", 0.9188, 0.0823, 0.7253], ["O", 0.6901, 0.9101, 0.0681], ["O", 0.2959, 0.3618, 0.7332], ["Sn", 0.5334, 0.1925, 0.0044], ["Sc", 0.5283, 0.3782, 0.287], ["Sn", 0.1414, 0.9644, 0.4626], ["Sc", 0.446, 0.219, 0.4714], ["O", 0.3986, 0.0665, 0.1752], ["Sc", 0.775, 0.7799, 0.6667], ["O", 0.9423, 0.0096, 0.1684], ["O", 0.8665, 0.3627, 0.8146], ["O", 0.8192, 0.3787, 0.4697], ["O", 0.6575, 0.5064, 0.5313], ["O", 0.0796, 0.3867, 0.9547], ["Sn", 0.1995, 0.2072, 0.6556], ["Sc", 0.4953, 0.9143, 0.0906], ["O", 0.1607, 0.6993, 0.9436], ["O", 0.1103, 0.2381, 0.1657], ["Sn", 0.6818, 0.3314, 0.5717], ["O", 0.9527, 0.5204, 0.3718], ["O", 0.3226, 0.1216, 0.751]]}, "structure_after_r2scan": {"lattice_angstrom": [[11.93, -0.022, -0.198], [-0.022, 11.342, 0.444], [-0.198, 0.444, 11.552]], "sites_fractional": [["O", 0.1937, 0.6251, 0.3652], ["Sn", 0.0136, 0.1419, 0.2737], ["O", 0.1214, 0.3955, 0.3704], ["O", 0.6187, 0.4876, 0.9686], ["O", 0.2955, 0.2884, 0.5196], ["Sn", 0.0378, 0.3897, 0.7832], ["Sn", 0.9803, 0.3739, 0.0967], ["Sn", 0.7959, 0.7746, 0.9398], ["Sn", 0.4824, 0.3726, 0.7484], ["O", 0.5199, 0.3054, 0.1265], ["Sc", 0.9853, 0.3834, 0.458], ["O", 0.511, 0.2746, 0.6223], ["O", 0.5225, 0.5223, 0.162], ["O", 0.3805, 0.2589, 0.3143], ["O", 0.7042, 0.4095, 0.2611], ["O", 0.6532, 0.4008, 0.7445], ["Sc", 0.2781, 0.2824, 0.9144], ["O", 0.3163, 0.6027, 0.1258], ["O", 0.1072, 0.5505, 0.7598], ["O", 0.975, 0.0197, 0.4173], ["Sc", 0.1989, 0.5056, 0.0371], ["Sc", 0.2765, 0.1861, 0.1929], ["Sc", 0.6921, 0.7968, 0.2014], ["O", 0.2984, 0.3533, 0.0743], ["O", 0.8269, 0.9182, 0.5631], ["O", 0.9703, 0.7943, 0.7239], ["O", 0.5399, 0.7601, 0.1189], ["Sc", 0.4483, 0.4474, 0.0244], ["O", 0.8321, 0.4534, 0.0342], ["O", 0.4316, 0.7282, 0.4355], ["Sn", 0.264, 0.4544, 0.4234], ["Sc", 0.8616, 0.0858, 0.548], ["O", 0.899, 0.074, 0.9247], ["O", 0.2691, 0.5516, 0.5616], ["O", 0.7801, 0.8866, 0.8034], ["Sn", 0.7537, 0.4683, 0.8709], ["O", 0.2875, 0.9017, 0.4691], ["Sc", 0.7719, 0.2532, 0.2938], ["O", 0.0675, 0.3505, 0.6175], ["O", 0.8781, 0.24, 0.1578], ["Sc", 0.9575, 0.8548, 0.1331], ["O", 0.456, 0.5494, 0.6999], ["O", 0.1069, 0.7788, 0.1713], ["O", 0.7608, 0.6781, 0.0835], ["Sn", 0.7734, 0.5622, 0.4204], ["Sc", 0.2292, 0.7242, 0.4972], ["Sc", 0.8195, 0.0821, 0.0676], ["Sc", 0.4477, 0.6533, 0.2446], ["O", 0.7438, 0.1276, 0.4197], ["O", 0.7192, 0.2056, 0.9493], ["O", 0.7875, 0.6377, 0.8274], ["Sn", 0.6458, 0.0193, 0.3443], ["O", 0.9205, 0.7549, 0.275], ["Sc", 0.8191, 0.1833, 0.8004], ["Sn", 0.6901, 0.5263, 0.1269], ["O", 0.1721, 0.0889, 0.3224], ["O", 0.6241, 0.7523, 0.6324], ["O", 0.1504, 0.081, 0.598], ["O", 0.8319, 0.6877, 0.5163], ["O", 0.9577, 0.8098, 0.9638], ["O", 0.9299, 0.2428, 0.3815], ["O", 0.3475, 0.8046, 0.2243], ["O", 0.4104, 0.4964, 0.3564], ["Sn", 0.1077, 0.7401, 0.8011], ["Sc", 0.8997, 0.838, 0.4278], ["O", 0.1325, 0.2444, 0.8141], ["O", 0.1287, 0.9212, 0.8385], ["O", 0.501, 0.0359, 0.4363], ["O", 0.2552, 0.1304, 0.0127], ["O", 0.5847, 0.2844, 0.4206], ["Sn", 0.2806, 0.5503, 0.7337], ["O", 0.5521, 0.8986, 0.2696], ["Sc", 0.951, 0.9531, 0.814], ["Sn", 0.5273, 0.644, 0.5616], ["O", 0.7603, 0.8968, 0.3289], ["O", 0.5157, 0.0403, 0.9939], ["Sn", 0.4016, 0.9174, 0.3505], ["O", 0.0818, 0.815, 0.4789], ["O", 0.6778, 0.1257, 0.1902], ["O", 0.3249, 0.8809, 0.9888], ["O", 0.0609, 0.5184, 0.1439], ["Sn", 0.2552, 0.0161, 0.8918], ["O", 0.3195, 0.5004, 0.9018], ["O", 0.4654, 0.3023, 0.9099], ["Sc", 0.0458, 0.6258, 0.2763], ["O", 0.7443, 0.1908, 0.6419], ["Sn", 0.2419, 0.7598, 0.0889], ["O", 0.6759, 0.6359, 0.2913], ["O", 0.2421, 0.7255, 0.6983], ["O", 0.9312, 0.097, 0.7064], ["O", 0.779, 0.9008, 0.0726], ["O", 0.3078, 0.3654, 0.7372], ["Sn", 0.5768, 0.1893, 0.0303], ["Sc", 0.5108, 0.3747, 0.284], ["Sn", 0.1376, 0.9842, 0.4674], ["Sc", 0.439, 0.201, 0.4719], ["O", 0.3742, 0.0362, 0.2123], ["Sc", 0.7875, 0.7738, 0.6648], ["O", 0.9584, 0.0223, 0.1688], ["O", 0.8747, 0.363, 0.8055], ["O", 0.8093, 0.4004, 0.5054], ["O", 0.623, 0.5153, 0.5101], ["O", 0.0744, 0.4012, 0.9554], ["Sn", 0.2056, 0.2292, 0.6566], ["Sc", 0.4592, 0.9175, 0.1038], ["O", 0.1713, 0.6771, 0.9533], ["O", 0.0985, 0.2562, 0.1678], ["Sn", 0.6669, 0.3328, 0.5701], ["O", 0.9244, 0.5257, 0.3573], ["O", 0.3168, 0.1333, 0.778]]}, "run_times": ["r²SCAN and HSE06 on the channel's crystal in our DFT code (8 atoms): 26 s on 16 vCPUs (Intel Xeon).", "melt, quench and vibrations of the glass with PET-MAD, 6 runs (110 atoms): 2,367 to 4,949 s each on 4 vCPUs (AMD EPYC).", "r²SCAN relaxation of the glass in our DFT code, 6 runs (110 atoms): 185 to 1,303 s each on 16 vCPUs (AMD EPYC, Intel Xeon).", "levels of the glass in our DFT code, once with HSE06 and twice with dielectric-dependent PBE0, 6 runs (110 atoms): 324 to 819 s each on 16 vCPUs (AMD EPYC, Intel Xeon).", "melt and quench of the insulator on the channel with PET-MAD, 10 runs (225 atoms): 967 to 1,393 s each on 16 vCPUs (AMD EPYC).", "r²SCAN relaxation of the stack in our DFT code, 10 runs (225 atoms): 146 to 430 s each on 16 vCPUs (AMD EPYC, Intel Xeon)."]}